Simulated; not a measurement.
{"formula": "ScMoO4F", "space_group": "C2/m", "property": "relaxed structure and formation energy", "method": {"name": "r²SCAN", "program": "dft", "known_error": "On oxides and halides in our tests, it missed measured formation enthalpies by 0.07 eV per atom and volumes by 1% on average. Its competing phases and elements may have used any of our builds. Put on one zero, their energies agreed within 0.13 meV per atom in nine of ten, but about one magnetic run in fifty ended in another state."}, "notes": ["The hull is built from a list of measured and predicted phases of these elements, in the same method. Most of those were relaxed by a learned potential and then loosely by DFT, which in a few left the potential's cell as it was.", "In our tests the cohesive energies of 22 transition metals missed by 0.4 eV per atom on average, and a compound carries its elements' errors in proportion.", "A label such as O1 counts that element's sites, in the structure's order.", "The formation energy is relative to hcp Sc (ferromagnetic in r²SCAN, unlike the real metal; the moments lower that metal by about 40 meV per Sc atom), bcc Mo, O₂ molecules and F₂ molecules.", "Our list of phases has no other structure of this formula, so none was compared.", "In a wide-gap oxide of Ti, V, Nb, Ta, Mo or W, the gap in r²SCAN is typically 0 to 15% below the measured edge of absorption, by our tests."], "caution": "Some of these results are doubtful; see the notes after them.", "structure": {"cell": {"a": 9.131, "b": 7.046, "c": 8.259, "beta": 118.76}, "sites": [["Sc", "4i", 0.178, 0, 0.1868], ["Mo", "4i", 0.3645, 0, 0.7054], ["O", "4i", 0.2321, 0, 0.464], ["O", "4i", 0.4257, 0, 0.2482], ["O", "8j", 0.1734, 0.296, 0.1975], ["F", "4i", 0.0756, 0, 0.9075]], "relaxed_in": "r²SCAN", "before_relaxation": {"source": "a calculated one from the Open Quantum Materials Database", "space_group": "C2/m", "cell": {"a": 9.049, "b": 6.985, "c": 6.871, "beta": 110.73}, "sites": [["Sc", "4i", 0.1962, 0, 0.1216], ["Mo", "4i", 0.3498, 0, 0.7239], ["O", "4i", 0.262, 0, 0.4516], ["O", "4i", 0.4416, 0, 0.2014], ["O", "8j", 0.2107, 0.2953, 0.1671], ["F", "4i", 0.0226, 0, 0.8348]]}}, "values": {"formation_energy_eV_per_atom": -2.95, "energy_above_hull_meV_per_atom": 19, "cohesive_energy_eV_per_atom": 6.08, "band_gap_eV": 4.17, "gap_is_direct": false, "least_direct_gap_eV": 4.19, "density_g_per_cm3": 3.19, "volume_Å3_per_atom": 16.64, "magnetic_order": "none", "dimensions_of_bonding": 3, "is_polar": false, "nearest_neighbours_Å": {"Mo–O": 1.76, "Sc–F": 2.03}, "neighbours": {"Sc": "2 F at 2.03 and 2.06 Å and 4 O (1 at 2.07, 2 at 2.09 and 1 at 2.10 Å) [ScF₂O₄ octahedron, angles 76 to 97°]", "Mo": "4 O (3 at 1.76 and 1 at 1.77 Å) [MoO₄ tetrahedron]", "O1": "1 Mo at 1.77 Å and 1 Sc at 2.10 Å (Mo–O–Sc 155°)", "O2": "1 Mo at 1.76 Å and 1 Sc at 2.07 Å (Mo–O–Sc 179°)", "O3": "1 Mo at 1.76 Å and 1 Sc at 2.09 Å (Mo–O–Sc 148°)", "F": "2 Sc at 2.03 and 2.06 Å (104° apart)"}, "shortest_distances_of_other_pairs_Å": {"Sc–Sc": 3.23, "Sc–Mo": 3.7}, "lowest_mixture_of_other_formulas": [{"formula": "Sc2Mo3O12", "space_group": "Pbcn", "share_of_atoms": 0.809, "formation_energy_eV_per_atom": -2.667, "structure_is_from": "the Materials Project"}, {"formula": "ScF3", "space_group": "Pm-3m", "share_of_atoms": 0.191, "formation_energy_eV_per_atom": -4.256, "structure_is_from": "the Materials Project"}], "energy_above_that_mixture_meV_per_atom": 19}, "notes_on_the_results": {"notes": ["DFT reaches this structure both by itself and after a learned potential has taken the relaxation's first steps. No distortion of lower symmetry was looked for, except any that an order of spins or orbitals brings, so the crystal may be unstable against one.", "The crystal's relaxation moved far from the starting structure.", "Through its 4 O and 2 F, Sc shares an edge with 1 Sc, and corners with 4 Mo. Through its 4 O, Mo shares corners with 4 Sc.", "No moments survive from a start with parallel spins.", "The band gap is indirect, from Γ to the zone-boundary point k = (0, 0, 0.5). The least direct gap lies at the zone-boundary point k = (0, 0, 0.5). Here k is in the reciprocal axes of the conventional cell."]}, "run_times": {"relaxation_and_ground_state": ["The learned potential PET-MAD, first guess at the structure, which DFT may not use (14 atoms): 21 s on 4 vCPUs (AMD EPYC).", "r²SCAN single point, 2 runs (14 atoms, spin-polarised): 15 s (45 k-points) and 15 s (48 k-points) on 4 vCPUs (AMD EPYC).", "r²SCAN single point (14 atoms, 189 k-points): 7 s on 16 vCPUs (AMD EPYC).", "r²SCAN relaxation (14 atoms, 45 k-points, 8 steps): 12 s on 16 vCPUs (AMD EPYC).", "r²SCAN relaxation, 2 runs (14 atoms, 32 k-points): 10 s (2 steps) and 20 s (9 steps) on 4 vCPUs (AMD EPYC).", "r²SCAN single point with band energies (14 atoms, 45 k-points, bands at 107 k-points): 10 s on 16 vCPUs (AMD EPYC).", "r²SCAN single point with band energies (14 atoms, 45 k-points, bands at 39 k-points): 14 s on 4 vCPUs (AMD EPYC).", "Together these used 14 vCPU-minutes."]}}